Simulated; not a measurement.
{"material": "Two layers of GaSe-type InS, parallel", "series": ["Two layers of GaSe-type InS, parallel: the biaxial strain changes", "Two layers of GaSe-type InS, parallel: the vertical pressure changes", "One layer on GaSe-type InS, parallel, on a common lattice: the upper layer changes", "GaSe-type InS on one layer, parallel, on a common lattice: the lower layer changes", "Bilayers of one compound, of GaSe's type, in which one layer is the mirror image of the other: the compound changes"], "method": "Plane-wave PAW DFT in VASP, with static nuclei and a dipole correction, for a free-standing stack. It's relaxed in r²SCAN+rVV10 at 380 eV and 12×12 k-points, and again in each of rev-vdW-DF2, optB86b-vdW and LDA, on that method's own lattice. The lattice is the lone layer's. HSE06-D3(BJ) gives single points on the r²SCAN+rVV10 structures, at 350 eV and 6×6 k-points. Levels are generalised Kohn–Sham ones, on the mesh and the lines of symmetry, or for HSE06 on its mesh and at the main method's edges and valleys. Spin–orbit coupling is left out unless it's named, and starts with spin were tried in r²SCAN+rVV10. Each layer's type of structure is assumed, and it may never have been made in that form. The whole upper layer is shifted along the cell's long diagonal, and at each shift only its mean place in the plane is held. Each stacking keeps its symmetry, which in the hollows is threefold. Barriers and stresses are read from a Fourier series through those energies and slopes. Real bilayers switch by moving their walls, so the barrier gives no coercive field. The FFT grids are set by hand, so that compared runs share them, and VASP warns wherever one is under its accurate size.", "definitions": "In the eclipsed stacking the facing anions lie over each other, and the hollow ones are a third and two thirds of the cell's long diagonal from it. A stacking's letters are its planes' sites from the bottom, with capitals for the anions and a space between layers. Two layers are parallel if the sites run the same way from the first plane of each to its second. The binding energy is against the layers alone on the same lattice, per area of one interface, and a spacing is between the facing planes of atoms. The potential's step is the electrostatic potential in the vacuum above less that below, and so is positive where the dipole points up. An electron's vacuum level is that much higher below than above. The polarisation is the dipole per area, which is ε₀ times the step. The moved electrons are those that cross the middle of a gap as the layers are put together.", "known_errors": ["Against measurements, r²SCAN+rVV10's mean absolute error, as a share of their mean, is 16% for the steps of BN's and four dichalcogenides' parallel stacks of 2 to 6 layers (chiefly Wang et al., arXiv:2108.07659, and Cao et al., arXiv:2407.20303; 14 values, mostly too low; 18% in changes between like cases, with 13 of 16 the right way; mark met); 2.8% for a BN bilayer's steps up to 1.7 GPa (arXiv:2609.30491; 5 values, mostly too high; 13% in changes between like cases, with 10 of 10 the right way; mark met); 6% for the splittings at K between the layers of WSe₂ (2 values; 36% in changes between like cases, with 1 of 1 the right way; mark met); 7% for bilayers' shear modes (10 values, mostly too low; 29% in changes between like cases, with 4 of 4 the right way; mark met); 6% for their breathing modes (7 values, mostly too low; 48% in changes between like cases, with 5 of 5 the right way; mark met); 51% for a shear wall's width in WS₂ (Weston et al., arXiv:1911.12664, who don't define it; 1 value, too high; mark missed); 0.3% for hexagonal layers' lattice constants, against their bulk crystals' (11 values, mostly too high; 2.2% in changes between like cases, with 53 of 53 the right way; mark met); 1.6% for the distances between layers' middles, against their bulk crystals' (13 values, mostly too high; 3.4% in changes between like cases, with 67 of 67 the right way; mark met). The marks are our own, and were set beforehand.", "Barriers and binding energies weren't checked against measurements. In an early sample of these bilayers, the bridge's energy differs from the RPA's by 6% (40 cases, and 30% at worst) in r²SCAN+rVV10, and by 77% (40 cases, mostly above, and 124% at worst) in HSE06-D3(BJ). Neither the RPA nor HSE06-D3(BJ) has its own spacings, on which that energy depends steeply.", "The LDA has no long-range dispersion. Its binding energies in an early sample of bilayers differ from r²SCAN+rVV10's by 34% (144 cases, mostly below, and 50% at worst).", "In an early sample, Quantum ESPRESSO differs from VASP by 7% (47 cases, mostly below, and at worst −9.9 against +1.9 mV) in the step, and 11% (56 cases, mostly below, and 18% at worst) in the bridge's energy. Each such percentage is the sum of the differences' sizes over the sum of the values'. A later case can differ by more than the sample's worst.", "A Janus layer's own step differs between the codes through Quantum ESPRESSO's potentials, which were made for PBE. In one MoSSe layer its step is 11% under VASP's with PseudoDojo's and 5% over with SG15's, while harder potentials move VASP's by under 2%.", "Band edges and gaps weren't checked against measurements. These methods' gaps, HSE06's included, are usually under a free layer's quasiparticle gap."], "layers_from_the_bottom": [{"layer": "GaSe-type InS", "structure": "of GaSe's type", "r²SCAN+rVV10": {"own_lattice_constant_A": 3.856, "strain_percent": 0.0, "size_of_its_own_step_V": 0.0}}], "symmetry": "The two hollow stackings are each other's mirror images, with the same energy and opposite dipoles. So only the first is listed, and the bridge and the eclipsed stacking have no vertical dipole.", "lattice_constant_A": {"r²SCAN+rVV10": 3.856, "rev-vdW-DF2": 3.88, "optB86b-vdW": 3.868, "LDA": 3.804}, "binding_energy_in_the_lower_hollow_meV_per_A2": {"r²SCAN+rVV10": 15.12, "LDA": 9.71}, "stackings": {"first hollow": {"sites": "AbbA BccB", "spacing_A": {"r²SCAN+rVV10": 3.006, "rev-vdW-DF2": 2.937, "optB86b-vdW": 2.937, "LDA": 2.8}, "potential's_step_mV": {"r²SCAN+rVV10": 17.1, "rev-vdW-DF2": 9.6, "optB86b-vdW": 9.0, "LDA": 5.7, "HSE06-D3(BJ)": 19.3}, "upward_force_left_on_the_upper_layer_eV_per_A_per_cell": {"HSE06-D3(BJ)": -0.072}, "electrons_moved_up_1e12_per_cm2": {"r²SCAN+rVV10": [-0.01]}, "rise_of_the_mean_potential_at_the_atoms_between_the_layers_mV": {"r²SCAN+rVV10": 16.4, "rev-vdW-DF2": 9.6, "rev-vdW-DF2 with spin–orbit coupling": 9.5, "optB86b-vdW": 9.2, "LDA": 4.9, "HSE06": 19.1}, "shear_mode_of_rigid_layers_per_cm": {"r²SCAN+rVV10": 15.4, "rev-vdW-DF2": 15.2, "optB86b-vdW": 15.4, "LDA": 16.5}, "breathing_mode_of_rigid_layers_per_cm": {"r²SCAN+rVV10": 26.7, "rev-vdW-DF2": 26.4, "optB86b-vdW": 26.6, "LDA": 27.6}, "gap_eV": {"r²SCAN+rVV10": 1.859, "rev-vdW-DF2": 1.286, "rev-vdW-DF2 with spin–orbit coupling": 1.285, "optB86b-vdW": 1.365, "LDA": 1.413, "HSE06": 2.294}, "valence_and_conduction_edges_against_the_vacuum_above_eV": {"r²SCAN+rVV10": [-6.376, -4.517], "rev-vdW-DF2": [-6.3, -5.015], "rev-vdW-DF2 with spin–orbit coupling": [-6.297, -5.012], "optB86b-vdW": [-6.283, -4.918], "LDA": [-6.237, -4.824], "HSE06": [-6.659, -4.364]}, "their_places": {"r²SCAN+rVV10": ["0.18 of the way from Γ to K, with 52% and 48% on the layers from the bottom", "Γ, with 47% and 53% on the layers from the bottom"], "rev-vdW-DF2 with spin–orbit coupling": ["0.19 of the way from Γ to K, with 52% and 48% on the layers from the bottom", "Γ, with 48% and 52% on the layers from the bottom"], "HSE06": ["0.18 of the way from Γ to K, with 52% and 48% on the layers from the bottom", "Γ, with 47% and 53% on the layers from the bottom"]}}, "bridge": {"sites": "midway between the hollows", "energy_over_the_first_hollow_meV_per_cell": {"r²SCAN+rVV10": 19.38, "LDA": 20.59, "HSE06-D3(BJ)": 28.29}, "spacing_A": {"r²SCAN+rVV10": 3.154, "LDA": 2.955}, "upward_force_left_on_the_upper_layer_eV_per_A_per_cell": {"HSE06-D3(BJ)": -0.073}}, "eclipsed": {"sites": "AbbA AbbA", "energy_over_the_first_hollow_meV_per_cell": {"r²SCAN+rVV10": 85.18, "optB86b-vdW": 89.82, "LDA": 76.27, "HSE06-D3(BJ)": 126.45}, "spacing_A": {"r²SCAN+rVV10": 3.768, "rev-vdW-DF2": 3.689, "optB86b-vdW": 3.674, "LDA": 3.608}, "upward_force_left_on_the_upper_layer_eV_per_A_per_cell": {"HSE06-D3(BJ)": -0.066}}}, "sliding_between_the_hollows": {"change_in_the_step_from_the_first_to_the_second_mV": {"r²SCAN+rVV10": -34.3, "rev-vdW-DF2": -19.2, "optB86b-vdW": -18.0, "LDA": -11.5, "HSE06-D3(BJ)": -38.6}, "half_the_change_in_polarisation_pC_per_m": {"r²SCAN+rVV10": 0.152, "rev-vdW-DF2": 0.085, "optB86b-vdW": 0.08, "LDA": 0.051, "HSE06-D3(BJ)": 0.171}, "methods_agree_on_that_change's_sign": "yes", "barrier_from_the_lower_hollow_meV_per_cell": {"r²SCAN+rVV10": 19.38, "LDA": 20.59}, "barrier_from_the_lower_hollow_meV_per_A2": {"r²SCAN+rVV10": 1.505, "LDA": 1.643}, "largest_shear_stress_out_of_the_lower_hollow_MPa": {"r²SCAN+rVV10": 341.0, "optB86b-vdW": 350.0, "LDA": 383.0}}, "lone_wall_between_opposite_domains": {"model": "These are worked out from each method's sliding curve and the layer's stiffness, by the continuum Frenkel–Kontorova model of two flat sheets that share the strain, and not from a cell with a wall in it. A shear wall runs along the slip, and a tensile one across it. The width is the slip over its steepest gradient.", "layer's_C11_and_C12_N_per_m": {"r²SCAN+rVV10": [67.3, 20.9], "rev-vdW-DF2": [59.4, 16.8], "optB86b-vdW": [60.1, 17.3], "LDA": [65.2, 19.6]}, "shear_wall's_energy_eV_per_nm": {"r²SCAN+rVV10": 0.693, "rev-vdW-DF2": 0.67, "optB86b-vdW": 0.674, "LDA": 0.718}, "shear_wall's_width_nm": {"r²SCAN+rVV10": 3.45, "rev-vdW-DF2": 3.31, "optB86b-vdW": 3.29, "LDA": 3.23}, "tensile_wall's_energy_eV_per_nm": {"r²SCAN+rVV10": 1.18, "rev-vdW-DF2": 1.12, "optB86b-vdW": 1.13, "LDA": 1.213}, "tensile_wall's_width_nm": {"r²SCAN+rVV10": 5.88, "rev-vdW-DF2": 5.53, "optB86b-vdW": 5.51, "LDA": 5.47}}, "r²SCAN+rVV10_along_the_long_diagonal": {"shift_from_the_eclipsed_stacking_A": [0.0, 1.113, 2.226, 2.783, 3.339], "energy_meV_per_cell": [85.18, 55.26, 0.0, 10.98, 19.38], "spacing_A": [3.768, 3.442, 3.006, 3.087, 3.154], "potential's_step_mV": [0.0, 4.4, 17.1, 11.8, 0.0]}, "r²SCAN+rVV10_structure_in_the_first_hollow": {"cell_A": [[3.3392, -1.9279, 0.0], [3.3392, 1.9279, 0.0], [0.0, 0.0, 28.0]], "fractional_positions": {"S": "0.0000 0.0000 0.2622; 0.0000 0.0000 0.4463; 0.3333 0.3333 0.5537; 0.3333 0.3333 0.7378", "In": "0.3333 0.3333 0.3044; 0.3333 0.3333 0.4042; 0.6667 0.6667 0.5958; 0.6667 0.6667 0.6956"}}, "run_times": ["r²SCAN+rVV10 relaxation in VASP, 7 runs (4 to 8 atoms): 74 to 2,070 s each on 8 vCPUs (AMD EPYC, Intel Xeon).", "r²SCAN+rVV10 relaxation in VASP, 4 runs (8 atoms): 628 to 943 s each on 16 vCPUs (AMD EPYC).", "r²SCAN+rVV10 single point and bands in VASP (8 atoms): 165 s on 16 vCPUs (AMD EPYC).", "r²SCAN+rVV10 single points in VASP (8 atoms): 1,004 s on 8 vCPUs (Intel Xeon).", "rev-vdW-DF2 relaxation in VASP, 9 runs (4 to 8 atoms): 79 to 820 s each on 8 vCPUs (AMD EPYC, Intel Xeon).", "rev-vdW-DF2 single point and bands in VASP (8 atoms): 102 s on 16 vCPUs (AMD EPYC).", "rev-vdW-DF2 single point and bands with spin–orbit coupling in VASP (8 atoms): 318 s on 32 vCPUs (AMD EPYC).", "rev-vdW-DF2 single points in VASP (8 atoms): 582 s on 8 vCPUs (AMD EPYC).", "optB86b-vdW relaxation in VASP, 9 runs (4 to 8 atoms): 85 to 1,277 s each on 8 vCPUs (AMD EPYC).", "optB86b-vdW single point and bands in VASP (8 atoms): 101 s on 16 vCPUs (Intel Xeon).", "optB86b-vdW single points in VASP (8 atoms): 502 s on 8 vCPUs (AMD EPYC).", "LDA relaxation in VASP, 9 runs (4 to 8 atoms): 36 to 455 s each on 8 vCPUs (AMD EPYC).", "LDA single point and bands in VASP (8 atoms): 102 s on 16 vCPUs (AMD EPYC).", "LDA single points in VASP (8 atoms): 343 s on 8 vCPUs (Intel Xeon).", "HSE06-D3(BJ) single point in VASP, 3 runs (8 atoms): 443 to 1,160 s each on 32 vCPUs (AMD EPYC).", "r²SCAN+rVV10 single points with spin in VASP (8 atoms): 866 s on 8 vCPUs (Intel Xeon).", "r²SCAN+rVV10 single points of the layers, together and alone, in VASP (8 atoms): 338 s on 8 vCPUs (AMD EPYC)."]}